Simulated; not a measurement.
{"formula": "Sb4SiTe7", "space_group": "P-3m1", "property": "effective masses", "method": {"name": "HSE06 with spin–orbit coupling and without phonons, as the bare bands' conductivity masses, averaged over each edge's carriers at 300 K", "program": "dft"}, "notes": ["The remaining notes are on the crystal's structure and ground state.", "Without spin–orbit coupling, a narrow gap in r²SCAN+rVV10 of a compound of Sb, Te, Hg or Tl can be too wide as well as too narrow.", "With spin–orbit coupling a gap in r²SCAN+rVV10 is usually too narrow, so it needn't be nearer the real one than the gap without."], "caution": "Some of these results are doubtful; see the notes after them.", "structure": {"cell": {"a": 4.247, "c": 24.018}, "sites": [["Sb", "2d", "1/3", "2/3", 0.1505], ["Sb", "2d", "1/3", "2/3", 0.417], ["Si", "1a", 0, 0, 0], ["Te", "1b", 0, 0, 0.5], ["Te", "2c", 0, 0, 0.222], ["Te", "2d", "1/3", "2/3", 0.6544], ["Te", "2d", "1/3", "2/3", 0.9339]], "relaxed_in": "r²SCAN+rVV10", "starting_structure": "a calculated one from the Alexandria database"}, "values": {"electron_mass_mₑ": 0.11, "electron_mass_in_the_lightest_direction_mₑ": 0.077, "electron_mass_in_the_heaviest_direction_mₑ": 1.4, "electron_density_of_states_mass_mₑ": 0.14, "effective_density_of_conduction_states_at_300_K_per_cm3": 1.3e+18, "hole_mass_mₑ": 0.071, "hole_mass_in_the_lightest_direction_mₑ": 0.05, "hole_mass_in_the_heaviest_direction_mₑ": 0.58, "hole_density_of_states_mass_mₑ": 0.074, "effective_density_of_valence_states_at_300_K_per_cm3": 5.1e+17}, "ground_state": {"method": "r²SCAN+rVV10", "program": "dft", "energy_above_hull_meV_per_atom": 62, "magnetic_order": "none"}, "notes_on_the_results": {"notes": ["Electrons at 300 K, from the DFT code's levels in HSE06, with spin–orbit coupling. The sums are on a k-mesh of 131,072 points, calculated only where there are carriers. HSE06's levels were found at 339 distinct points, and give a gap of 0.06 eV. The electrons lie in one valley at A.", "Over all their valleys, the conductivity mass is 0.077 mₑ in the ab plane and 1.38 along c, with a harmonic mean of 0.11. The density-of-states mass is 0.14 mₑ, and so the complexity factor is 1.4, which is that mass over the conductivity mass's harmonic mean in all three directions, both unrounded, to the power 3/2. Somewhere among the calculated states within 0.1 eV of the edge, the band meets the next. At the centre of the edge's valley, the two are 0.18 eV apart.", "By our limits, HSE06 was made self-consistent on a thinned k-mesh here. In our tests such a mesh left light masses up to 7% off where the direct gap was under 0.8 eV.", "The least direct gap is only 0.06 eV. Light masses often go nearly as that gap, and then share HSE06's error in it. Their mean at 300 K can be well above the mass at the edge itself.", "Holes at 300 K, from the DFT code's levels in HSE06, with spin–orbit coupling. The sums are on a k-mesh of 115,200 points, calculated only where there are carriers. HSE06's levels were found at 256 distinct points, and give a gap of 0.06 eV. The holes lie in one valley at A.", "Over all their valleys, the conductivity mass is 0.050 mₑ in the ab plane and 0.58 along c, with a harmonic mean of 0.071. The density-of-states mass is 0.074 mₑ, and so the complexity factor is 1.1, which is that mass over the conductivity mass's harmonic mean in all three directions, both unrounded, to the power 3/2. Among the calculated states within 0.1 eV of the edge and the valleys within 0.2 eV, the next band lies at least 0.23 eV lower at the same wavevector. At the centre of the edge's valley, the two are 0.45 eV apart.", "HSE06 can misplace one valley against another by 0.1 eV. The assured values, the least that such an error leaves, are 0.072 mₑ for the density-of-states mass and 1.1 for the complexity factor, with no valley beyond 0.2 eV moved towards the edge. Within such an error, in any valley, the conductivity mass is about 0.069 to 0.20 mₑ as the harmonic mean, 0.048 to 0.14 in the lightest direction and 0.55 to 1.62 in the heaviest.", "About 6% of the holes lie well away from the edge, where they were counted only roughly, and as carrying no current."], "on_the_method": {"known_error": "We have no test on so narrow a gap, and in our tests on 15 crystals without moments and with gaps over 1 eV, HSE06's electron masses were typically 10% from the measured ones, while holes' are less sure."}}, "run_times": {"this_property": ["HSE06 single point with band energies, 4 runs (12 atoms, 98 k-points): from 48 s to 2.4 min (both of those: bands at 5 k-points) on 16 vCPUs (AMD EPYC), summing to 5.8 min.", "r²SCAN single point with band energies, 2 runs (12 atoms, 25 k-points, bands at 62 k-points): 11 to 18 s each on 16 vCPUs (AMD EPYC).", "r²SCAN+SOC single point with band energies, 4 runs (12 atoms, 25 k-points, bands at 31 k-points): 45 to 79 s each on 32 vCPUs (AMD EPYC), summing to 4.3 min.", "HSE06+SOC single point with band energies, 89 runs (12 atoms, 25 k-points): from 93 s (bands at 7 k-points) to 3.5 min (bands at 8 k-points) on 32 vCPUs (AMD EPYC), summing to 3.7 h.", "Together these used 123 vCPU-hours."]}}